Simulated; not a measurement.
{"material": "amorphous SiO₂/largely crystalline HfO₂ with an oxide layer of 50% Dy and 50% La, at 3.6×10¹⁴ cations/cm²", "family": "thinner and thicker dipole layers between amorphous silica and largely crystalline hafnia", "design": {"dopant": "La", "codopant": "Dy", "share": 50, "cations": 4}, "added_cations_1e14_per_cm2": {"Dy": 1.81, "La": 1.81}, "method": "Learned potentials made this structure. NEP89 quenched the two films, and PET-MAD relaxed them, and then, with every mass set to 25 u, melted the middle of the stack at 5000 K, held it at 3200 K for 4.5 ps, cooled it to 1400 K in 9 ps and then to 100 K, and relaxed it. r²SCAN in our DFT code at 500 eV (PAW, Γ point, dipole correction) then relaxed it for up to 12 steps, towards 0.12 eV/Å. Atoms tagged 0 stayed where the potentials put them, and those tagged 2 moved as one body. The undoped stacks' and crystalline oxides' values were calculated beforehand in our DFT code, with the same PAW files. A threshold shift is the vacuum step of a blank, which is the same stack with a layer of HfO₂, less this stack's. The learned potential is poor for open 4f shells, so it melted Y in place of Dy, and only the DFT relaxation tells the two apart. There Dy is trivalent, with its 4f electrons held in the core, so their levels are left out of the gap. The blank's layer has as many cations as this one. What HSE06 adds to the blank is taken from a blank with eight. No cell was tested for whether bonds still join the silica to the hafnia.", "check_against_measurements": "At this dose the method failed its check. With La, Al and Y, mean shifts from the blank were 0.165 V off, where predicting no shift gives 0.166, though the three came out in the measured order. From the stack with no layer, which wasn't the check's zero, they were 0.05 V off. The measured values were interpolated or scaled from other doses, and the other elements and quantities are unchecked at this one. Measured with Dy alone, in other stacks: about −0.25 V from a 1 nm cap, of which an unknown share reached the interface (Van Elshocht et al., Journal of Vacuum Science and Technology B 27, 209, 2009). Measured with La alone, in other stacks: −55 mV for each 10¹⁴/cm² (Suarez-Segovia et al., IEEE Electron Device Letters), and −0.35 V from a cap of unknown dose (Sato et al., VLSI Symposium 2008).", "limits": "There is no silicon channel, gate metal or fixed charge, and the layer was put at the interface by hand. The potentials have no explicit long-range electrostatics. PET-MAD's energies favour large dipoles more than r²SCAN's do, so it probably exaggerates differences between layers. The slab's free faces can set its gap. The melt's height is fixed by an assumed volume for each oxide, which the added thickness mostly repeats.", "note": "This is one small glass. Its step scatters from glass to glass by 0.6 to 1.2 V, depending on the layer, so only the mean of many is a prediction. A state's shares are as our DFT code divides it among the atoms, and another division would give other shares.", "caution": "Some of these results are doubtful; see the notes after them.", "zero_of_the_shifts": "The blank only adds HfO₂ to HfO₂, which should shift nothing, yet its vacuum step lies 0.21 ± 0.05 V from that of the stack with no layer, for an unknown cause. So the zero of these shifts is unsure by about that much, and those from the blank were mostly more negative than the measured ones.", "threshold_shift_of_all_cells_V": {"mean": -0.312, "standard_error": 0.072, "cells": 128, "mean_from_the_stack_with_no_layer": -0.099}, "r2SCAN": {"vacuum_step_hafnia_less_silica_eV": -1.299, "slab_gap_eV": 4.098, "highest_filled_state_shares": {"O": 0.95, "Si": 0.0, "Hf": 0.04, "Dy": 0.0, "La": 0.0}, "lowest_empty_state_shares": {"O": 0.42, "Si": 0.01, "Hf": 0.03, "Dy": 0.09, "La": 0.44}, "threshold_shift_V": -0.115, "largest_force_left_eV_per_angstrom": 0.115, "dopants": {"Dy": {"effective_coordination_number": 4.89, "oxygen_bond_angstrom": 2.218, "share_of_its_oxygens_on_Si": 0.45, "share_of_its_oxygens_on_Hf": 0.73}, "La": {"effective_coordination_number": 5.35, "oxygen_bond_angstrom": 2.386, "share_of_its_oxygens_on_Si": 0.18, "share_of_its_oxygens_on_Hf": 0.91}}, "Si_O_Si_bridges": 45, "oxygens_on_one_Si": 6, "O_O_bonds": 0}, "structure_from_the_learned_potentials": {"cell_angstrom": [10.5, 10.5, 28.0], "elements": "O O O O O Si Si Si Si O Si Si O O O O O O O O Si Si O O Si Si O O O O Si O O Si Si O O Si O O Si Si Si Si O Si O O O O O O Si Si O O O Si O O O O O Si O O O O O Si O O Hf O Hf Hf Hf Hf O O O O O O O O O O O Hf O O O O O O O O O O O O O O Hf Hf Hf O O O O O Hf Hf Hf O O O O O Hf Hf Hf Hf Hf Hf O Hf O Hf Hf O O O O O Hf Hf O O Hf O O O O Dy O Dy O La O O La O", "tags": "0110100111100100111001010110001111000011111110111000011100000000001110012211112111212112212221211212122112122121212112121221222211221111212221121111111111", "positions_angstrom": [[1.5, 6.109, 8.684], [1.572, 10.408, 11.685], [2.663, 8.07, 12.023], [9.453, 1.032, 5.357], [7.914, 6.054, 12.006], [4.208, 8.184, 6.362], [9.647, 2.476, 6.152], [9.284, 5.608, 11.203], [2.08, 9.088, 10.846], [3.406, 9.429, 10.036], [7.468, 3.961, 9.616], [3.072, 6.487, 8.551], [7.533, 4.379, 8.054], [10.373, 4.864, 12.176], [8.498, 3.562, 5.739], [2.8, 2.696, 7.676], [2.008, 1.646, 9.83], [9.549, 2.999, 13.836], [5.291, 6.834, 11.883], [9.347, 2.106, 7.715], [7.524, 4.675, 6.467], [10.367, 3.239, 12.485], [7.769, 8.031, 7.796], [5.891, 4.584, 13.021], [6.704, 9.218, 7.826], [0.337, 7.19, 9.045], [4.375, 4.794, 16.625], [3.265, 4.152, 5.592], [8.193, 6.123, 6.083], [9.105, 8.671, 5.556], [2.046, 1.479, 11.434], [5.851, 1.888, 13.117], [9.064, 0.428, 9.872], [4.7, 0.851, 12.598], [9.963, 10.041, 5.869], [0.976, 9.902, 5.349], [5.645, 8.907, 6.641], [2.952, 1.328, 8.541], [5.36, 10.421, 11.435], [1.448, 3.095, 15.306], [5.46, 3.293, 13.88], [3.637, 6.704, 11.738], [8.512, 1.485, 10.999], [6.347, 5.59, 11.818], [9.912, 6.808, 10.328], [2.338, 2.895, 6.12], [8.149, 0.895, 12.441], [3.494, 6.492, 10.133], [6.279, 4.782, 10.398], [3.351, 7.867, 7.716], [0.69, 3.065, 5.988], [9.98, 10.101, 7.491], [4.397, 5.188, 6.23], [4.847, 10.112, 9.912], [5.928, 9.137, 9.252], [6.467, 3.188, 15.135], [5.934, 4.643, 6.027], [2.359, 10.478, 5.964], [3.961, 5.355, 7.799], [3.424, 9.337, 5.542], [2.252, 0.192, 7.597], [2.692, 1.472, 5.37], [4.458, 0.77, 8.805], [8.807, 7.499, 6.689], [10.143, 7.243, 7.552], [4.354, 6.725, 5.616], [1.061, 8.51, 9.73], [8.877, 4.548, 10.088], [7.4, 2.406, 10.13], [9.003, 0.622, 8.272], [7.481, 0.161, 7.843], [3.16, 5.785, 12.95], [4.054, 4.99, 22.222], [5.204, 3.239, 22.647], [8.37, 8.513, 18.489], [5.774, 3.258, 17.171], [3.108, 8.512, 18.527], [0.45, 10.247, 17.242], [10.454, 3.248, 22.651], [9.836, 5.002, 16.936], [4.326, 1.449, 16.694], [1.684, 6.779, 18.938], [2.762, 3.246, 22.597], [1.682, 3.244, 18.967], [5.524, 4.99, 20.833], [9.458, 3.201, 18.697], [9.815, 8.531, 16.901], [5.523, 8.492, 20.83], [10.45, 10.247, 22.646], [2.742, 1.563, 15.267], [8.008, 10.246, 22.596], [8.05, 8.496, 20.639], [5.525, 1.493, 20.828], [6.97, 1.372, 16.878], [2.759, 10.243, 22.593], [1.369, 6.772, 15.244], [9.782, 2.464, 11.205], [2.803, 1.498, 20.638], [6.904, 10.289, 18.997], [2.801, 8.497, 20.634], [9.463, 10.296, 18.703], [5.201, 10.242, 22.643], [5.199, 6.74, 22.645], [1.805, 4.981, 17.08], [8.422, 5.026, 18.526], [1.389, 10.248, 21.12], [3.134, 1.524, 18.624], [8.052, 4.994, 20.641], [10.45, 6.744, 22.647], [1.8, 1.487, 17.152], [8.007, 6.749, 22.596], [1.439, 10.489, 15.19], [6.643, 3.242, 21.121], [8.33, 1.497, 18.477], [1.392, 3.249, 21.122], [4.244, 10.274, 18.784], [6.992, 6.803, 18.924], [8.054, 1.498, 20.64], [9.487, 6.778, 18.684], [8.011, 3.246, 22.598], [3.159, 4.997, 18.517], [4.052, 8.491, 22.219], [9.302, 8.495, 22.224], [0.503, 6.77, 17.189], [6.638, 6.742, 21.122], [9.305, 4.994, 22.225], [2.758, 6.747, 22.589], [4.057, 1.492, 22.222], [1.796, 8.578, 17.041], [0.455, 3.278, 17.229], [6.64, 10.243, 21.121], [0.273, 8.497, 20.834], [4.188, 6.769, 18.524], [6.896, 3.106, 18.932], [4.362, 8.799, 16.624], [9.707, 1.502, 16.731], [9.306, 1.497, 22.225], [5.683, 10.263, 17.34], [0.275, 1.501, 20.834], [2.803, 4.992, 20.636], [1.388, 6.746, 21.118], [1.663, 10.244, 18.976], [4.265, 3.231, 18.663], [0.273, 4.996, 20.832], [7.048, 8.789, 16.933], [2.544, 4.914, 14.88], [1.373, 2.551, 12.463], [8.098, 1.713, 14.493], [7.064, 4.838, 17.08], [5.815, 6.768, 16.862], [3.608, 1.704, 11.776], [3.919, 3.15, 14.331], [2.574, 8.617, 14.703], [3.944, 0.219, 13.898]]}, "structure_after_r2SCAN": {"cell_angstrom": [10.5, 10.5, 28.0], "elements": "O O O O O Si Si Si Si O Si Si O O O O O O O O Si Si O O Si Si O O O O Si O O Si Si O O Si O O Si Si Si Si O Si O O O O O O Si Si O O O Si O O O O O Si O O O O O Si O O Hf O Hf Hf Hf Hf O O O O O O O O O O O Hf O O O O O O O O O O O O O O Hf Hf Hf O O O O O Hf Hf Hf O O O O O Hf Hf Hf Hf Hf Hf O Hf O Hf Hf O O O O O Hf Hf O O Hf O O O O Dy O Dy O La O O La O", "tags": "0110100111100100111001010110001111000011111110111000011100000000001110012211112111212112212221211212122112122121212112121221222211221111212221121111111111", "positions_angstrom": [[1.5, 6.109, 8.684], [1.611, 10.406, 11.696], [2.704, 8.044, 11.975], [9.453, 1.032, 5.357], [8.042, 6.254, 11.955], [4.208, 8.184, 6.362], [9.647, 2.476, 6.152], [9.379, 5.737, 11.15], [2.122, 9.106, 10.829], [3.485, 9.445, 10.099], [7.528, 4.04, 9.629], [3.072, 6.487, 8.551], [7.533, 4.379, 8.054], [10.513, 4.993, 12.055], [8.498, 3.562, 5.739], [2.8, 2.696, 7.676], [1.948, 1.599, 9.78], [9.819, 3.188, 13.798], [5.393, 7.017, 11.818], [9.347, 2.106, 7.715], [7.524, 4.675, 6.467], [10.534, 3.378, 12.392], [7.769, 8.031, 7.796], [6.13, 4.881, 13.086], [6.704, 9.218, 7.826], [0.383, 7.251, 9.008], [4.832, 4.924, 16.346], [3.265, 4.152, 5.592], [8.193, 6.123, 6.083], [9.105, 8.671, 5.556], [2.084, 1.47, 11.374], [5.989, 2.235, 12.554], [9.096, 0.486, 9.877], [4.926, 1.038, 12.366], [9.963, 10.041, 5.869], [0.976, 9.902, 5.349], [5.645, 8.907, 6.641], [2.952, 1.328, 8.541], [5.57, 10.501, 11.306], [1.842, 3.229, 15.094], [5.796, 3.405, 13.644], [3.755, 6.75, 11.636], [8.613, 1.581, 11.004], [6.483, 5.791, 11.78], [9.96, 6.96, 10.296], [2.338, 2.895, 6.12], [8.34, 0.996, 12.474], [3.599, 6.523, 10.065], [6.366, 4.894, 10.425], [3.351, 7.867, 7.716], [0.69, 3.065, 5.988], [9.98, 10.101, 7.491], [4.397, 5.188, 6.23], [4.906, 10.122, 9.876], [5.92, 9.083, 9.223], [6.827, 3.092, 14.843], [5.934, 4.643, 6.027], [2.359, 10.478, 5.964], [3.961, 5.355, 7.799], [3.424, 9.337, 5.542], [2.252, 0.192, 7.597], [2.692, 1.472, 5.37], [4.458, 0.77, 8.805], [8.807, 7.499, 6.689], [10.143, 7.243, 7.552], [4.354, 6.725, 5.616], [1.158, 8.561, 9.655], [8.931, 4.679, 10.05], [7.492, 2.496, 10.149], [9.003, 0.622, 8.272], [7.481, 0.161, 7.843], [3.351, 5.689, 12.72], [4.603, 5.128, 21.941], [5.753, 3.377, 22.366], [8.854, 8.637, 18.198], [6.248, 3.384, 16.899], [3.617, 8.634, 18.251], [0.928, 10.368, 17.001], [11.003, 3.387, 22.37], [10.302, 5.139, 16.679], [4.772, 1.546, 16.464], [2.209, 6.929, 18.674], [3.311, 3.385, 22.316], [2.21, 3.376, 18.708], [6.074, 5.128, 20.552], [9.952, 3.328, 18.435], [10.28, 8.664, 16.633], [6.073, 8.63, 20.549], [11.0, 10.386, 22.365], [3.146, 1.688, 15.056], [8.558, 10.384, 22.315], [8.6, 8.634, 20.358], [6.074, 1.631, 20.547], [7.432, 1.505, 16.666], [3.308, 10.382, 22.312], [1.821, 6.897, 15.028], [9.874, 2.585, 11.156], [3.352, 1.637, 20.357], [7.417, 10.408, 18.72], [3.351, 8.635, 20.353], [9.965, 10.424, 18.452], [5.75, 10.38, 22.362], [5.748, 6.878, 22.364], [2.257, 5.117, 16.876], [8.882, 5.158, 18.221], [1.939, 10.386, 20.839], [3.629, 1.646, 18.35], [8.602, 5.132, 20.36], [10.999, 6.883, 22.366], [2.231, 1.625, 16.926], [8.556, 6.887, 22.315], [1.825, 10.625, 14.969], [7.192, 3.381, 20.84], [8.824, 1.621, 18.231], [1.942, 3.387, 20.841], [4.759, 10.389, 18.545], [7.503, 6.919, 18.605], [8.603, 1.636, 20.359], [9.981, 6.909, 18.426], [8.56, 3.384, 22.317], [3.675, 5.132, 18.255], [4.601, 8.63, 21.938], [9.851, 8.633, 21.943], [0.977, 6.907, 16.953], [7.188, 6.88, 20.841], [9.854, 5.133, 21.944], [3.307, 6.885, 22.308], [4.606, 1.63, 21.941], [2.255, 8.716, 16.796], [0.934, 3.43, 17.004], [7.19, 10.382, 20.84], [0.823, 8.635, 20.553], [4.703, 6.897, 18.234], [7.412, 3.273, 18.651], [4.826, 8.917, 16.369], [10.133, 1.608, 16.463], [9.855, 1.636, 21.944], [6.154, 10.382, 17.082], [0.824, 1.639, 20.553], [3.352, 5.13, 20.355], [1.937, 6.884, 20.837], [2.192, 10.38, 18.704], [4.773, 3.36, 18.389], [0.822, 5.134, 20.551], [7.526, 8.933, 16.64], [2.987, 5.014, 14.727], [1.504, 2.627, 12.349], [8.595, 1.725, 14.534], [7.539, 4.938, 16.732], [6.289, 6.899, 16.534], [3.66, 1.66, 11.599], [4.279, 3.235, 14.171], [2.968, 8.755, 14.487], [4.355, 0.407, 13.757]]}, "notes_on_the_results": {"known_limit": "Where our DFT code holds a lanthanide's 4f shell in the core, it uses pslibrary's PAW files with an added f projector. That projector was set by agreement with VASP, so a repeat in VASP isn't wholly independent. "}, "run_times": ["melt and quench of 2 cells with the learned potential PET-MAD, 64 runs (154 atoms): 1,974 to 5,751 s each on 4 vCPUs (AMD EPYC, Intel Xeon).", "r²SCAN relaxation in our DFT code, 128 runs (154 atoms): 101 to 719 s each on 16 vCPUs (AMD EPYC, Intel Xeon).", "HSE06 single point in our DFT code, 4 runs (154 atoms): 476 to 935 s each on 16 vCPUs (AMD EPYC, Intel Xeon)."]}